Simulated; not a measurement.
{"formula": "Li3CuNp2S6", "space_group": "C2/m", "property": "band gap", "method": {"name": "HSE06, without phonons or spin–orbit coupling", "program": "dft", "known_error": "We have no test on such magnets, and in our tests on four magnetic dioxides of actinides HSE06 missed the measured gap by 0.3 eV on average."}, "notes": ["Whether the gap is direct is judged in the zone of the magnetic cell, which is twice as large as the crystal's primitive cell and folds its bands.", "Spin–orbit coupling, which is left out, splits a partly filled f shell, and may change this gap markedly.", "The remaining notes are on the crystal's structure and ground state.", "A partly filled 5f shell has several states in r²SCAN, and a calculation can end in one that is up to 0.1 eV per atom above the lowest, with another gap and another ranking of the magnetic orders.", "The ground state's moments on neptunium are the spins alone, without the orbital moments that spin–orbit coupling brings. The real moments on neptunium, and their order, may be quite different, or they may vanish.", "r²SCAN puts the filled 5f levels of neptunium too high and the empty ones too low, so the real gap may be much wider than r²SCAN's.", "r²SCAN can choose the wrong magnetic order, or give one to a crystal that really has none."], "caution": "Some of these results are doubtful; see the notes after them.", "values": {"band_gap_eV": 1.64, "gap_type": "indirect", "least_direct_gap_eV": 1.73, "band_gap_with_spin_orbit_eV": null}, "structure": {"cell": {"a": 6.622, "b": 11.435, "c": 6.542, "beta": 109.67}, "sites": [["Li", "2a", 0, 0, 0], ["Li", "4g", 0, 0.3371, 0], ["Cu", "2d", 0, 0.5, 0.5], ["Np", "4h", 0, 0.1669, 0.5], ["S", "4i", 0.2514, 0, 0.7499], ["S", "8j", 0.2476, 0.3352, 0.7478]], "relaxed_in": "r²SCAN", "starting_structure": "a calculated one from the Alexandria database"}, "ground_state": {"method": "r²SCAN", "program": "dft", "energy_above_hull_meV_per_atom": 60, "band_gap_eV": 0.6, "band_gap_with_spin_orbit_eV": 0.54, "magnetic_order": "antiferromagnetic"}, "notes_on_the_results": {"notes": ["HSE06's state is the lower of two that were found with the d or f orbitals filled differently, by 91 meV per atom.", "HSE06 with spin–orbit coupling isn't set up here for magnets. The change that the coupling makes in r²SCAN would leave a gap of 1.59 eV, but what it does to this partly filled shell there needn't hold in HSE06."]}, "run_times": {"this_property": ["HSE06 single point with band energies, with its SCF unconverged (24 atoms, 24 k-points, bands at 5 k-points, spin-polarised): 2.7 min on 32 vCPUs (Intel Xeon).", "HSE06 single point with band energies, 2 runs (24 atoms, 24 k-points, bands at 5 k-points, spin-polarised): 13 to 31 min each on 32 vCPUs (Intel Xeon).", "PBEsol+U single point, 2 runs (24 atoms, 9 k-points, spin-polarised): 27 to 65 s each on 4 vCPUs (Intel Xeon).", "PBEsol+U single point (24 atoms, 9 k-points, spin-polarised): 1.9 min on 16 vCPUs (Intel Xeon).", "PBEsol+U search for the lowest filling of the orbitals (24 atoms, 9 k-points, spin-polarised, light settings): 5.3 min on 4 vCPUs (Intel Xeon).", "Together these used 26 vCPU-hours."]}}